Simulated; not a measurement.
{"formula": "C9H10O2", "space_group": "P2_1", "property": "orbital make-up of the electronic states", "method": {"name": "r²SCAN+rVV10, with Löwdin's projections of the states", "program": "our DFT code", "known_error": "In our tests on 61 crystals, our DFT code and VASP agreed within 0.05 eV on a centre and 1 point on a share nine times in ten, but another choice of orbitals often changes a share by 10 to 60% of itself, and typically moves a centre by 0.1 eV, or by 0.3 for an early metal's d and 0.7 for a metal's p."}, "notes": ["Our DFT code projects the states on free atoms' orbitals, made orthogonal by Löwdin's method, and our own script averages over energy, so counts and shares are approximate.", "A shell's centre is the mean energy of the middle 80% of its filled states, over all its element's atoms, and its marks are the means around their 10% and 90% points. Its count includes its share of the bonds, so a formally empty shell has one too.", "Energies are from the valence-band top, and states are counted down to −12 eV. A shell may have gaps between its marks, so its centre is a mean and needn't be a level. Weight in a distant band can pull a mark far out, and the centre too.", "The shares of the highest filled and the lowest empty state are means over any states that are degenerate with them. Those within 0.3 eV can differ, since a flatter band nearby can outweigh that state.", "The rest of the states lies in shells that aren't named, such as most elements' outer s, or in no orbital, as between the atoms.", "The remaining notes are on the crystal's structure and ground state.", "In a crystal of molecules, the gap in r²SCAN+rVV10 was typically 35 to 45% narrower than by G₀W₀ in our tests."], "caution": "Some of these results are doubtful; see the notes after them.", "values": {"filled_shells": {"C 2p": {"electrons_per_atom": 2.8, "centre_eV": -4.24, "lower_mark_eV": -8.7, "upper_mark_eV": -0.6}, "H 1s": {"electrons_per_atom": 0.7, "centre_eV": -5.2, "lower_mark_eV": -10.2, "upper_mark_eV": -2.4}, "O 2p": {"electrons_per_atom": 4.7, "centre_eV": -4.31, "lower_mark_eV": -9.0, "upper_mark_eV": -1.4}}, "shares_within_0.3_eV_of_the_valence_band_top_percent": {"C 2p": 92, "O 2p": 5, "H 1s": 1, "the rest": 1}, "shares_within_0.3_eV_of_the_conduction_band_bottom_percent": {"C 2p": 74, "O 2p": 17, "H 1s": 2, "the rest": 8}, "shares_of_the_highest_filled_state_percent": {"C 2p": 98, "O 2p": 1}, "shares_of_the_lowest_empty_state_percent": {"C 2p": 81, "O 2p": 5, "H 1s": 3, "the rest": 10}}, "structure": {"cell": {"a": 6.284, "b": 7.071, "c": 8.45, "beta": 100}, "sites": [["C", "2a", 0.0342, 0, 0.1338], ["C", "2a", 0.0659, 0.4662, 0.5363], ["C", "2a", 0.099, 0.4747, 0.3779], ["C", "2a", 0.1939, 0.537, 0.8343], ["C", "2a", 0.215, 0.5486, 0.6581], ["C", "2a", 0.2817, 0.5625, 0.3401], ["C", "2a", 0.3461, 0.3841, 0.9108], ["C", "2a", 0.3959, 0.6398, 0.6187], ["C", "2a", 0.4309, 0.6459, 0.4609], ["H", "2a", -0.0204, 0.413, 0.2841], ["H", "2a", 0.0359, -0.0004, 0.0049], ["H", "2a", 0.0765, 0.8955, 0.4367], ["H", "2a", 0.0969, 0.8648, 0.1833], ["H", "2a", 0.1426, 0.1117, 0.1884], ["H", "2a", 0.2557, 0.6688, 0.8922], ["H", "2a", 0.308, 0.5667, 0.2166], ["H", "2a", 0.3859, 0.1132, 0.9204], ["H", "2a", 0.4266, 0.2157, 0.5671], ["H", "2a", 0.5094, 0.7078, 0.713], ["O", "2a", 0.287, 0.2128, 0.8628], ["O", "2a", 0.4888, 0.9153, 0.9908]], "relaxed_in": "r²SCAN+rVV10", "starting_structure": "a measured one from the Crystallography Open Database"}, "ground_state": {"method": "r²SCAN+rVV10", "program": "our DFT code", "energy_above_hull_meV_per_atom": 134, "magnetic_order": "none"}, "notes_on_the_results": {"notes": ["What a shell has below the lowest energy that is counted, as in the 2s bands of N, O and F, is left out, so its count can be short. That limit may run through a band here, so the marks and centres of H 1s may depend on it."]}, "run_times": {"this_property": ["Our DFT code, r²SCAN+rVV10 single point with density of states (42 atoms, 48 k-points, 504-point k-mesh for the density of states): 86 s on 16 vCPUs (AMD EPYC)."]}}